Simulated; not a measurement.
{"material": "amorphous SiO₂/largely crystalline HfO₂ with an oxide layer of 75% Sc and 25% Ba", "family": "dipole layers between amorphous silica and largely crystalline hafnia", "design": {"dopant": "Ba", "codopant": "Sc", "share": 75}, "added_cations_1e14_per_cm2": {"Ba": 1.81, "Sc": 5.44}, "method": "Learned potentials made this structure. NEP89 quenched the two films, and PET-MAD relaxed them, and then, with every mass set to 25 u, melted the middle of the stack at 5000 K, held it at 3200 K for 4.5 ps, cooled it to 1400 K in 9 ps and then to 100 K, and relaxed it. r²SCAN at 500 eV (PAW, Γ point, dipole correction) then relaxed it for up to 12 steps, towards 0.12 eV/Å. Atoms tagged 0 stayed where the potentials put them, and those tagged 2 moved as one body. The undoped stacks' and crystalline oxides' values were calculated beforehand in the DFT code, with the same PAW files. A threshold shift is the vacuum step of a blank, which is the same stack with a layer of HfO₂, less this stack's.", "check_against_measurements": "This method missed its check: for six elements, differences between mean shifts were 0.32 V off, where 0.25 was allowed and predicting no change gives 0.44. That supports a large change's direction, and not its size. The other quantities are unchecked. No measured shift was compared for Ba. Measured with Sc alone, in other stacks: −0.05 V for a whole film of its oxide, with fixed charge taken out (Adachi et al., ECS Transactions 11(4), 157, 2007).", "limits": "There is no silicon channel, gate metal or fixed charge, and the layer was put at the interface by hand. The potentials have no explicit long-range electrostatics. PET-MAD's energies favour large dipoles more than r²SCAN's do, so it probably exaggerates differences between layers. The slab's free faces can set its gap. The melt's height is fixed by an assumed volume for each oxide, which the added thickness mostly repeats.", "note": "This is one small glass. Its step scatters from glass to glass by 0.6 to 1.2 V, depending on the layer, so only the mean of many is a prediction. A state's shares are as the DFT code divides it among the atoms, and another division would give other shares.", "zero_of_the_shifts": "The blank only adds HfO₂ to HfO₂, which should shift nothing, yet its vacuum step lies 0.26 ± 0.05 V from that of the stack with no layer, for an unknown cause. So the zero of these shifts is unsure by about that much, and those from the blank were mostly more negative than the measured ones.", "threshold_shift_of_all_cells_V": {"mean": -0.555, "standard_error": 0.081, "cells": 128, "mean_from_the_stack_with_no_layer": -0.291}, "r2SCAN": {"vacuum_step_hafnia_less_silica_eV": -1.425, "slab_gap_eV": 4.311, "highest_filled_state_shares": {"O": 0.95, "Si": 0.01, "Hf": 0.02, "Ba": 0.01, "Sc": 0.01}, "lowest_empty_state_shares": {"O": 0.38, "Si": 0.0, "Hf": 0.56, "Ba": 0.0, "Sc": 0.06}, "threshold_shift_V": -0.037, "largest_force_left_eV_per_angstrom": 0.106, "dopants": {"Ba": {"effective_coordination_number": 5.33, "oxygen_bond_angstrom": 2.68, "share_of_its_oxygens_on_Si": 0.55, "share_of_its_oxygens_on_Hf": 0.55}, "Sc": {"effective_coordination_number": 4.83, "oxygen_bond_angstrom": 2.066, "share_of_its_oxygens_on_Si": 0.25, "share_of_its_oxygens_on_Hf": 0.75}}, "Si_O_Si_bridges": 44, "oxygens_on_one_Si": 8, "O_O_bonds": 0}, "structure_from_the_learned_potentials": {"cell_angstrom": [10.5, 10.5, 29.0], "elements": "O Si O O O O O O O O O O O Si Si Si O O Si Si O O O O Si Si O Si Si O Si O Si O O O O Si O Si Si O O O Si O O O O O Si O O O O O O O Si O Si O Si O O Si Si Si Si O O O Hf O O Hf Hf O O O O O O O O O O O O Hf O O O Hf O Hf O O O O O O Hf O Hf O O Hf Hf Hf O O Hf O O O Hf Hf O O O O Hf O Hf Hf O Hf O Hf O Hf O O Hf Hf O O O Hf O O O Hf O O O Ba Sc Sc O O Sc O Ba O O O Sc Sc O Sc O", "tags": "0110011100010000110011011111000110010011100000101001011000011110001100111112112222211121222111121121222111221121222211221121212211222112221112121111111111111111111", "positions_angstrom": [[9.02, 7.674, 6.135], [8.356, 8.327, 12.337], [3.371, 7.744, 10.744], [6.569, 7.898, 8.745], [5.704, 0.952, 7.787], [6.244, 9.957, 14.811], [5.566, 5.781, 10.385], [2.588, 1.628, 9.932], [7.184, 9.766, 6.197], [5.627, 4.313, 5.569], [6.888, 3.154, 7.454], [0.642, 0.904, 14.117], [9.786, 10.264, 6.095], [10.114, 6.482, 6.473], [3.222, 9.884, 6.415], [6.782, 3.162, 5.825], [6.24, 1.314, 16.898], [9.733, 7.468, 12.736], [4.653, 4.762, 6.835], [9.652, 3.538, 6.11], [4.102, 3.527, 11.085], [0.771, 7.23, 10.53], [3.261, 10.345, 7.967], [6.095, 2.428, 9.794], [4.946, 4.835, 11.568], [2.041, 7.906, 9.782], [1.79, 9.504, 9.818], [0.53, 6.802, 12.061], [9.175, 4.836, 8.731], [6.327, 1.685, 5.335], [5.993, 0.391, 6.263], [6.829, 10.305, 9.949], [1.231, 2.178, 13.37], [0.166, 2.249, 5.968], [3.303, 5.57, 6.41], [0.489, 5.22, 12.212], [5.41, 5.811, 7.8], [2.508, 6.942, 6.827], [2.631, 1.905, 12.578], [7.325, 4.276, 13.679], [7.62, 8.992, 9.419], [2.224, 7.022, 8.42], [3.272, 8.268, 6.335], [9.987, 6.098, 8.065], [8.67, 9.215, 6.625], [1.891, 0.118, 5.794], [8.322, 8.306, 10.705], [4.352, 3.371, 7.671], [7.123, 1.437, 12.038], [10.084, 5.055, 5.663], [0.534, 0.724, 6.497], [9.664, 4.271, 10.192], [1.067, 7.062, 6.116], [1.435, 3.298, 14.56], [6.042, 4.477, 12.701], [8.748, 9.251, 8.247], [8.274, 3.358, 5.254], [9.363, 3.619, 7.693], [5.638, 2.512, 8.26], [0.658, 0.869, 19.583], [6.244, 1.099, 10.769], [3.794, 5.705, 12.379], [9.938, 4.06, 11.782], [4.597, 10.316, 5.695], [0.81, 0.624, 8.127], [6.348, 6.304, 9.0], [3.509, 2.009, 11.243], [3.385, 7.289, 12.279], [2.168, 0.381, 9.017], [7.698, 5.417, 8.995], [4.685, 0.883, 11.251], [0.165, 2.687, 12.205], [9.101, 7.887, 19.204], [9.46, 4.808, 17.226], [7.232, 8.614, 20.091], [1.993, 0.833, 23.314], [1.944, 2.399, 19.262], [0.412, 3.572, 20.15], [3.742, 7.232, 23.746], [3.742, 10.039, 23.686], [7.241, 10.04, 23.694], [7.244, 1.982, 23.744], [3.742, 4.789, 23.691], [7.014, 0.906, 19.865], [7.182, 3.823, 20.085], [2.751, 9.639, 17.535], [8.982, 4.836, 21.738], [2.018, 1.887, 17.329], [8.991, 7.557, 21.93], [8.992, 0.835, 23.316], [5.491, 10.084, 21.732], [3.486, 3.713, 20.119], [5.339, 9.616, 17.809], [5.376, 4.343, 19.244], [1.837, 4.418, 18.073], [1.993, 6.084, 23.318], [7.44, 5.391, 14.878], [8.631, 0.323, 15.558], [8.981, 10.084, 21.732], [6.428, 4.651, 17.393], [7.24, 4.791, 23.7], [5.491, 4.835, 21.737], [5.494, 0.834, 23.318], [9.064, 2.469, 18.676], [7.812, 6.059, 16.806], [3.462, 0.945, 19.381], [3.742, 1.98, 23.744], [0.243, 3.42, 22.218], [7.213, 10.041, 16.674], [2.284, 5.527, 19.723], [1.99, 4.831, 21.736], [8.627, 4.228, 12.727], [3.744, 8.669, 22.215], [1.993, 2.305, 21.926], [5.492, 7.556, 21.933], [1.99, 10.08, 21.731], [5.763, 9.926, 19.759], [9.072, 4.416, 19.429], [0.24, 10.039, 23.684], [0.243, 7.232, 23.744], [4.456, 7.313, 16.091], [0.182, 8.757, 20.091], [0.243, 8.668, 22.214], [10.499, 6.051, 19.462], [7.242, 3.425, 22.221], [9.004, 0.783, 19.673], [7.244, 7.233, 23.746], [3.743, 3.42, 22.218], [2.038, 7.144, 18.431], [5.669, 3.132, 16.133], [0.244, 1.98, 23.743], [8.991, 6.086, 23.321], [5.495, 2.307, 21.932], [7.948, 6.2, 18.896], [0.623, 6.098, 17.337], [5.493, 6.085, 23.322], [8.992, 2.308, 21.93], [0.241, 4.79, 23.689], [4.245, 4.5, 15.417], [3.966, 0.808, 17.376], [4.564, 3.009, 17.926], [1.992, 7.554, 21.928], [9.652, 7.478, 17.234], [7.242, 8.674, 22.218], [7.066, 7.667, 13.001], [1.84, 7.351, 12.898], [1.627, 6.149, 15.657], [9.873, 2.396, 16.159], [3.421, 6.228, 14.863], [2.678, 3.394, 16.087], [4.196, 7.895, 13.51], [4.026, 1.918, 15.658], [5.953, 8.033, 14.593], [8.697, 9.84, 18.281], [0.17, 9.17, 14.805], [7.142, 2.873, 14.567], [8.687, 9.755, 12.992], [3.858, 8.82, 20.035], [7.529, 0.656, 13.788], [3.883, 7.906, 17.92], [4.233, 6.018, 19.152], [2.003, 9.756, 19.528], [7.18, 7.937, 16.341]]}, "structure_after_r2SCAN": {"cell_angstrom": [10.5, 10.5, 29.0], "elements": "O Si O O O O O O O O O O O Si Si Si O O Si Si O O O O Si Si O Si Si O Si O Si O O O O Si O Si Si O O O Si O O O O O Si O O O O O O O Si O Si O Si O O Si Si Si Si O O O Hf O O Hf Hf O O O O O O O O O O O O Hf O O O Hf O Hf O O O O O O Hf O Hf O O Hf Hf Hf O O Hf O O O Hf Hf O O O O Hf O Hf Hf O Hf O Hf O Hf O O Hf Hf O O O Hf O O O Hf O O O Ba Sc Sc O O Sc O Ba O O O Sc Sc O Sc O", "tags": "0110011100010000110011011111000110010011100000101001011000011110001100111112112222211121222111121121222111221121222211221121212211222112221112121111111111111111111", "positions_angstrom": [[9.02, 7.674, 6.135], [8.425, 8.282, 12.294], [3.414, 7.75, 10.65], [6.569, 7.898, 8.745], [5.704, 0.952, 7.787], [6.343, 10.053, 14.661], [5.572, 5.797, 10.372], [2.656, 1.624, 9.906], [7.184, 9.766, 6.197], [5.627, 4.313, 5.569], [6.888, 3.154, 7.454], [0.672, 0.953, 14.056], [9.786, 10.264, 6.095], [10.114, 6.482, 6.473], [3.222, 9.884, 6.415], [6.782, 3.162, 5.825], [6.25, 1.364, 16.762], [9.787, 7.412, 12.72], [4.653, 4.762, 6.835], [9.652, 3.538, 6.11], [4.124, 3.539, 11.09], [0.783, 7.242, 10.507], [3.261, 10.345, 7.967], [6.11, 2.444, 9.781], [4.986, 4.84, 11.549], [2.044, 7.922, 9.758], [1.786, 9.516, 9.827], [0.598, 6.787, 12.033], [9.175, 4.836, 8.731], [6.327, 1.685, 5.335], [5.993, 0.391, 6.263], [6.859, 10.291, 9.937], [1.303, 2.188, 13.284], [0.166, 2.249, 5.968], [3.303, 5.57, 6.41], [0.602, 5.204, 12.166], [5.41, 5.811, 7.8], [2.508, 6.942, 6.827], [2.711, 1.85, 12.547], [7.419, 4.271, 13.577], [7.636, 8.972, 9.413], [2.224, 7.022, 8.42], [3.272, 8.268, 6.335], [9.987, 6.098, 8.065], [8.67, 9.215, 6.625], [1.891, 0.118, 5.794], [8.365, 8.262, 10.667], [4.352, 3.371, 7.671], [7.243, 1.483, 11.94], [10.084, 5.055, 5.663], [0.534, 0.724, 6.497], [9.721, 4.292, 10.16], [1.067, 7.062, 6.116], [1.496, 3.359, 14.412], [6.124, 4.458, 12.621], [8.748, 9.251, 8.247], [8.274, 3.358, 5.254], [9.363, 3.619, 7.693], [5.638, 2.512, 8.26], [0.752, 0.953, 19.402], [6.309, 1.108, 10.731], [3.879, 5.761, 12.37], [10.047, 4.053, 11.725], [4.597, 10.316, 5.695], [0.81, 0.624, 8.127], [6.348, 6.304, 9.0], [3.578, 1.999, 11.216], [3.453, 7.342, 12.19], [2.168, 0.381, 9.017], [7.698, 5.417, 8.995], [4.763, 0.886, 11.241], [0.273, 2.667, 12.076], [9.165, 7.979, 19.003], [9.527, 4.89, 17.053], [7.29, 8.726, 19.869], [2.073, 0.931, 23.091], [2.037, 2.464, 19.061], [0.529, 3.686, 19.925], [3.822, 7.33, 23.523], [3.822, 10.136, 23.464], [7.32, 10.138, 23.471], [7.324, 2.08, 23.522], [3.822, 4.887, 23.469], [7.112, 0.996, 19.677], [7.259, 3.911, 19.873], [2.795, 9.696, 17.317], [9.062, 4.934, 21.515], [2.09, 1.946, 17.138], [9.071, 7.655, 21.708], [9.071, 0.933, 23.094], [5.571, 10.182, 21.51], [3.551, 3.792, 19.911], [5.396, 9.651, 17.612], [5.438, 4.426, 19.045], [1.904, 4.493, 17.834], [2.072, 6.181, 23.096], [7.532, 5.399, 14.751], [8.716, 0.394, 15.446], [9.061, 10.182, 21.509], [6.49, 4.727, 17.226], [7.32, 4.889, 23.477], [5.571, 4.933, 21.514], [5.573, 0.932, 23.095], [9.16, 2.542, 18.504], [7.873, 6.133, 16.637], [3.559, 1.004, 19.158], [3.822, 2.078, 23.521], [0.323, 3.518, 21.996], [7.278, 10.114, 16.528], [2.319, 5.588, 19.51], [2.07, 4.929, 21.513], [8.738, 4.214, 12.663], [3.824, 8.767, 21.992], [2.073, 2.403, 21.704], [5.572, 7.654, 21.71], [2.07, 10.178, 21.508], [5.814, 10.058, 19.542], [9.146, 4.494, 19.222], [0.32, 10.137, 23.461], [0.323, 7.33, 23.521], [4.55, 7.376, 15.928], [0.249, 8.854, 19.873], [0.323, 8.766, 21.991], [10.582, 6.137, 19.253], [7.322, 3.523, 21.998], [9.096, 0.852, 19.498], [7.324, 7.331, 23.524], [3.823, 3.518, 21.995], [2.104, 7.221, 18.23], [5.723, 3.196, 15.968], [0.324, 2.078, 23.52], [9.071, 6.184, 23.099], [5.574, 2.405, 21.709], [8.02, 6.289, 18.715], [0.692, 6.18, 17.139], [5.573, 6.182, 23.099], [9.072, 2.406, 21.707], [0.321, 4.888, 23.466], [4.32, 4.581, 15.258], [4.009, 0.858, 17.144], [4.599, 3.106, 17.726], [2.072, 7.652, 21.706], [9.722, 7.562, 17.026], [7.322, 8.772, 21.995], [7.132, 7.625, 12.948], [1.916, 7.376, 12.825], [1.705, 6.213, 15.474], [9.947, 2.481, 16.003], [3.5, 6.295, 14.705], [2.748, 3.492, 15.936], [4.261, 8.021, 13.369], [4.085, 2.009, 15.456], [5.992, 8.136, 14.477], [8.794, 9.927, 18.089], [0.243, 9.195, 14.752], [7.243, 2.878, 14.464], [8.773, 9.715, 12.923], [3.927, 8.905, 19.828], [7.682, 0.699, 13.674], [3.964, 7.959, 17.756], [4.286, 6.089, 18.94], [2.068, 9.819, 19.309], [7.25, 8.015, 16.18]]}, "run_times": ["melt and quench of 2 cells with the learned potential PET-MAD, 64 runs (163 atoms): 2,089 to 5,390 s each on 4 vCPUs (AMD EPYC, Intel Xeon).", "r²SCAN relaxation, 128 runs (163 atoms): 116 to 1,160 s each on 16 vCPUs (AMD EPYC, Intel Xeon).", "HSE06 single point, 4 runs (163 atoms): 442 to 1,558 s each on 16 vCPUs (AMD EPYC, Intel Xeon)."]}